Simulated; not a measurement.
{"formula": "BaLaAl2Ge2", "space_group": "P-3m1", "property": "orbital make-up of the electronic states", "method": {"name": "r²SCAN, with Löwdin's projections of the states", "program": "our DFT code", "known_error": "In our tests on 61 crystals, our DFT code and VASP agreed within 0.05 eV on a centre and 1 point on a share nine times in ten, but another choice of orbitals often changes a share by 10 to 60% of itself, and typically moves a centre by 0.1 eV, or by 0.3 for an early metal's d and 0.7 for a metal's p."}, "notes": ["Our DFT code projects the states on free atoms' orbitals, made orthogonal by Löwdin's method, and our own script averages over energy, so counts and shares are approximate.", "A shell's centre is the mean energy of the middle 80% of its filled states, over all its element's atoms, and its marks are the means around their 10% and 90% points. Its count includes its share of the bonds, so a formally empty shell has one too.", "Densities of states are of both spins, and are converged to about 5%, except beside narrow peaks and in dips. Those at the Fermi level are averaged over about 0.1 eV, so beside a steep edge they take in its tail.", "The rest of the states lies in shells that aren't named, such as most elements' outer s, or in no orbital, as between the atoms. Most metals' empty p shells aren't projected on, so their neighbours' counts and shares take in part of that weight.", "The empty d shell of Ba is projected on for the shares, and not for the counts.", "The d shells of Ba and La are wide enough to take in part of the neighbours' states, so their weight in the filled states and at the Fermi level can be too high.", "The f shell of La is empty in the free atom, so its count is mixed in from other states, and its weight in the filled states and at the Fermi level depends much on the projection.", "These states are calculated without spin–orbit coupling, which would split Ba 5p."], "values": {"filled_shells": {"Ba 5p": {"electrons_per_atom": 6.0, "centre_eV": -13.73, "lower_mark_eV": -14.0, "upper_mark_eV": -13.0}, "La 5d": {"electrons_per_atom": 2.2, "centre_eV": -2.0, "lower_mark_eV": -6.9, "upper_mark_eV": -0.3}, "La 4f": {"electrons_per_atom": 0.1, "centre_eV": -1.8, "lower_mark_eV": -5.2, "upper_mark_eV": -0.2}, "Al 3p": {"electrons_per_atom": 2.2, "centre_eV": -3.28, "lower_mark_eV": -9.4, "upper_mark_eV": -0.5}, "Ge 4s": {"electrons_per_atom": 1.3, "centre_eV": -9.27, "lower_mark_eV": -10.1, "upper_mark_eV": -5.8}, "Ge 4p": {"electrons_per_atom": 3.3, "centre_eV": -2.97, "lower_mark_eV": -5.8, "upper_mark_eV": -1.4}}, "states_at_the_fermi_level_per_eV_per_atom": 0.4, "mean_states_per_eV_per_atom_in_ranges_from_the_fermi_level": {"−1.5 to 0 eV": 0.34, "−0.3 to 0 eV": 0.47, "0 to 0.3 eV": 0.36, "0 to 1.5 eV": 0.54}, "shares_at_the_fermi_level_percent": {"Ba 5d": 32, "La 5d": 29, "Al 3p": 17, "Ge 4p": 11, "La 4f": 3, "Ge 4s": 1, "the rest": 8}, "states_at_the_fermi_level_per_eV_per_atom_of_its_element": {"Ba 5d": 0.76, "La 5d": 0.69, "La 4f": 0.068, "Al 3p": 0.2, "Ge 4s": 0.015, "Ge 4p": 0.13}}, "structure": {"cell": {"a": 4.291, "c": 9.756}, "sites": [["Ba", "1a", 0, 0, 0], ["La", "1b", 0, 0, 0.5], ["Al", "2d", "1/3", "2/3", 0.2708], ["Ge", "2d", "1/3", "2/3", 0.7378]], "relaxed_in": "r²SCAN", "starting_structure": "a calculated one from the Alexandria database"}, "ground_state": {"method": "r²SCAN", "program": "our DFT code", "energy_above_hull_meV_per_atom": 24, "magnetic_order": "none"}, "notes_on_the_results": {"notes": ["Energies are from the Fermi level, and states are counted down to −12 eV, or −17 for Ba 5p, La 5d, Al 3p, Ge 4s and Ge 4p. A shell may have gaps between its marks, so its centre is a mean and needn't be a level. Weight in a distant band can pull a mark far out, and the centre too.", "Within 1.5 eV of the Fermi level the density of states, per eV and atom and averaged over about 0.1 eV, is highest (0.80) at +0.80 eV. Within 1.5 eV of the Fermi level it is lowest (0.12) at −1.40 eV."]}, "run_times": {"this_property": ["Our DFT code, r²SCAN single point with density of states, 2 runs (6 atoms, 400 k-points, 2,268-point k-mesh for the density of states): 12 to 13 s each on 16 vCPUs (AMD EPYC).", "Of these, the runs added for the analysis of the shells (methods run: r²SCAN) used 3.5 vCPU-minutes.", "Of these, the runs added for the analysis of the Fermi level (methods run: r²SCAN) used 3.2 vCPU-minutes.", "A calculation may also rest on runs that weren't added for it."]}}